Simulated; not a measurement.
{"material": "NiB on 3C-SiC(001)", "family": "contacts to silicon carbide", "design": {"semiconductor": "3C-SiC", "face": "(001)", "contact": "NiB"}, "name": "NiB on 3C-SiC(001)", "semiconductor": "3C-SiC", "semiconductor_face": "(001)", "contact": "NiB", "contact_structure": "relaxed from COD 9008947", "contact_space_group": "Cmcm", "spin": "none, so any magnetic order is left out", "terminating_element": null, "segregated_element": null, "method": "Periodic cells of alternating semiconductor and contact, each with two interfaces and its own orientation of the contact, which takes the strain. The learned potential PET-MAD chose each cell's endings and arrangement. Our DFT code then relaxed all but the semiconductor's middle in r²SCAN (PAW, 480 eV). A barrier joins r²SCAN's Fermi level to the bulk's HSE06 band edges through the electrostatic potential in that middle, with spin–orbit coupling in the valence edge. It and the interface energy are means of the cell's two interfaces. The interface energy is against the bulk semiconductor and the strained contact, whose strain energy is the learned potential's, at the chemical potentials given, which are in the middle of any range that is left free, and against the pure element for any added atoms. That with no reservoir has each cell at the potentials that favour it least, of those that the two crystals allow. A relaxation has settled once its forces are under 0.12 eV/Å and the next step promises under 0.03 eV, or once they are under 0.35 eV/Å and two steps have gained under 0.03 eV.", "check_against_measurements": {"summary": "This method failed its comparison with measurements on such contacts. Against 8 published barriers of cleanly laid or reacted contacts on bare 6H-SiC, it was 0.39 eV off (root mean square), and 0.18 eV too high on average. Seven more, on oxygen-covered 3C-SiC, were 0.71 eV too low. Over all 15, the difference between two contacts was 0.51 eV off, which is worse than the 0.41 eV of predicting none, and had the right sign in only 12 of 23 pairs that differ by 0.2 eV or more. Most compounds, and interface energies, are unchecked. The calculated gaps are 0.11 to 0.14 eV under the measured ones in Hara's thesis (Kyoto University). So these values are this method's, and aren't known to be a real contact's.", "properties": {}}, "notes": ["with one cell, the barrier is that of the arrangement found, and another search could give a different one", "every interface is clean and at 0 K; the search lets the outer 3 to 4 Å of each crystal mix, which for a reactive metal can take up most or all of the contact, as that may be only 11 Å thick", "the search is short and can miss the lowest arrangement, and the barriers have no image lowering or band bending", "the k-mesh is shifted to leave out the zone's centre, so states at a band's very edge aren't sampled; a negative barrier means that the Fermi level lies in the band, and its size is rough", "VASP supplied the band edges' small steps from the k-mesh to the true extrema, and the spin–orbit shift"], "electron_barrier_eV": 0.55, "hole_barrier_eV": 1.68, "hse06_band_gap_eV": 2.22, "interface_energy_J_per_m2": 1.11, "interface_energy_with_no_reservoir_J_per_m2": 1.69, "values_are": "means over the cells", "cells_without_a_result": 0, "barrier_standard_error_eV": 0.27, "barrier_standard_error_is": "from the 0.27 eV by which such a contact's cells usually scatter", "chemical_potentials_against_the_elements_eV": {"Si": -0.36, "C": -0.36, "Ni": -0.25, "B": -0.25}, "cells": [{"contact_face": "(021)", "contact_strains_percent": [5.5, -1.8], "area_angstrom2": 56.9, "formula": "C54B40Ni48Si60", "electron_barrier_eV": 0.55, "hole_barrier_eV": 1.68, "interface_energy_J_per_m2": 1.11, "rough_electron_barriers_at_the_semiconductors_upper_and_lower_faces_from_the_field_in_its_middle_eV": [0.35, 0.74], "k_mesh": [4, 4, 1], "largest_force_eV_per_angstrom": 0.073, "relaxation_settled": true, "thickest_mixed_layer_angstrom": 0.0, "contact_atoms": 88, "contact_atoms_over_3.6_angstrom_from_the_semiconductors": 58, "structure_from_the_learned_potential": {"lattice_angstrom": [[6.157, 0.0, 0.0], [0.0, 9.236, 0.0], [-3.057, -0.292, 34.411]], "species": ["B", "B", "B", "B", "Ni", "Ni", "Ni", "Ni", "Ni", "Ni", "Ni", "Ni", "B", "B", "B", "B", "B", "B", "B", "B", "Ni", "Ni", "Ni", "Ni", "Ni", "Ni", "Ni", "Ni", "Si", "Si", "Si", "Si", "Si", "Si", "C", "C", "C", "C", "C", "C", "Si", "Si", "Si", "Si", "Si", "Si", "C", "C", "C", "C", "C", "C", "Si", "Si", "Si", "Si", "Si", "Si", "C", "C", "C", "C", "C", "C", "Si", "Si", "Si", "Si", "Si", "Si", "C", "C", "C", "C", "C", "C", "Si", "Si", "Si", "Si", "Si", "Si", "C", "C", "C", "C", "C", "C", "Si", "Si", "Si", "Si", "Si", "Si", "C", "C", "C", "C", "C", "C", "Si", "Si", "Si", "Si", "Si", "Si", "C", "C", "C", "C", "C", "C", "Si", "Si", "Si", "Si", "Si", "Si", "C", "C", "C", "C", "C", "C", "Si", "Si", "Si", "Si", "Si", "Si", "C", "C", "C", "C", "C", "C", "Si", "Si", "Si", "Si", "Si", "Si", "Ni", "Ni", "Ni", "Ni", "Ni", "Ni", "Ni", "Ni", "B", "B", "B", "B", "B", "B", "B", "B", "Ni", "Ni", "Ni", "Ni", "Ni", "Ni", "Ni", "Ni", "B", "B", "B", "B", "B", "B", "B", "B", "Ni", "Ni", "Ni", "Ni", "Ni", "Ni", "Ni", "Ni", "B", "B", "B", "B", "B", "B", "B", "B", "Ni", "Ni", "Ni", "Ni", "Ni", "Ni", "Ni", "Ni", "B", "B", "B", "B"], "cartesian_positions_angstrom": [[-0.004, 5.83, -15.238], [4.614, 1.229, -15.236], [1.536, 1.229, -15.236], [3.075, 5.833, -15.218], [4.614, 7.155, -14.532], [1.537, 7.155, -14.532], [-0.002, 2.568, -14.401], [3.076, 2.567, -14.398], [-0.003, 0.016, -14.325], [3.075, 0.015, -14.311], [4.613, 4.625, -14.228], [1.54, 4.625, -14.228], [-0.001, 5.956, -13.471], [4.618, 1.333, -13.464], [1.537, 1.332, -13.464], [3.076, 5.971, -13.428], [-0.001, 7.661, -12.875], [3.077, 7.666, -12.867], [4.616, 3.031, -12.807], [1.54, 3.031, -12.807], [4.635, 8.825, -12.375], [1.521, 8.824, -12.373], [4.652, 6.382, -12.194], [0.001, 4.296, -12.189], [1.502, 6.381, -12.192], [3.08, 4.304, -12.183], [6.155, 1.738, -12.076], [3.077, 1.729, -12.074], [4.614, 4.597, -10.439], [1.544, 4.597, -10.44], [4.619, 1.527, -10.366], [1.539, 1.528, -10.366], [4.25, 7.735, -10.27], [1.904, 7.739, -10.269], [4.618, 3.085, -9.278], [4.619, 6.132, -9.284], [1.537, 6.133, -9.286], [1.538, 3.085, -9.278], [4.621, 0.029, -9.22], [1.534, 0.031, -9.219], [6.157, 6.158, -8.205], [-0.0, 3.085, -8.185], [3.078, 3.085, -8.184], [3.078, 6.133, -8.177], [6.156, 0.004, -8.16], [3.078, 0.027, -8.134], [-0.001, 4.623, -7.094], [-0.001, 7.689, -7.092], [3.078, 7.69, -7.087], [-0.001, 1.551, -7.079], [3.078, 4.61, -7.079], [3.078, 1.564, -7.064], [4.62, 4.619, -5.994], [4.619, 7.692, -5.995], [1.537, 7.692, -5.995], [1.536, 4.619, -5.994], [1.536, 1.548, -5.985], [4.62, 1.548, -5.984], [1.537, 3.084, -4.896], [1.538, 6.157, -4.9], [1.538, 0.0, -4.903], [4.62, 3.084, -4.896], [4.618, 6.157, -4.9], [4.618, -0.0, -4.903], [3.079, 0.0, -3.81], [3.079, 3.079, -3.81], [3.079, 6.157, -3.81], [6.157, 0.0, -3.81], [6.157, 3.079, -3.81], [6.157, 6.157, -3.81], [3.079, 1.539, -2.721], [3.079, 4.618, -2.721], [3.079, 7.696, -2.721], [6.157, 1.539, -2.721], [6.157, 4.618, -2.721], [6.157, 7.696, -2.721], [4.618, 7.696, -1.633], [4.618, 1.539, -1.633], [4.618, 4.618, -1.633], [1.539, 7.696, -1.633], [1.539, 1.539, -1.633], [1.539, 4.618, -1.633], [4.618, 0.0, -0.544], [4.618, 3.079, -0.544], [4.618, 6.157, -0.544], [1.539, 0.0, -0.544], [1.539, 3.079, -0.544], [1.539, 6.157, -0.544], [0.0, 6.157, 0.544], [0.0, 0.0, 0.544], [0.0, 3.079, 0.544], [3.079, 6.157, 0.544], [3.079, 0.0, 0.544], [3.079, 3.079, 0.544], [0.0, 7.696, 1.633], [0.0, 1.539, 1.633], [0.0, 4.618, 1.633], [3.079, 7.696, 1.633], [3.079, 1.539, 1.633], [3.079, 4.618, 1.633], [1.539, 4.618, 2.721], [1.539, 7.696, 2.721], [1.539, 1.539, 2.721], [4.618, 4.618, 2.721], [4.618, 7.696, 2.721], [4.618, 1.539, 2.721], [1.539, 6.157, 3.81], [1.539, 0.0, 3.81], [1.539, 3.079, 3.81], [4.618, 6.157, 3.81], [4.618, 0.0, 3.81], [4.618, 3.079, 3.81], [3.079, 3.082, 4.888], [3.079, 6.166, 4.904], [3.079, -0.017, 4.9], [6.158, 3.082, 4.887], [6.158, 6.166, 4.904], [6.157, -0.017, 4.9], [6.157, 1.53, 5.958], [3.078, 1.529, 5.958], [6.158, 4.628, 5.981], [3.079, 4.628, 5.981], [6.157, 7.69, 6.041], [3.079, 7.69, 6.043], [4.618, 1.537, 7.026], [1.539, 1.537, 7.026], [4.619, 4.619, 7.062], [1.54, 4.62, 7.062], [1.539, 7.687, 7.153], [4.619, 7.687, 7.153], [1.541, 3.066, 8.095], [4.619, 3.066, 8.095], [1.538, 0.03, 8.193], [4.616, 0.03, 8.193], [1.54, 6.127, 8.24], [4.618, 6.127, 8.24], [3.081, 2.995, 9.165], [6.16, 2.995, 9.165], [6.156, 0.353, 9.27], [3.077, 0.353, 9.271], [6.159, 5.865, 9.358], [3.08, 5.865, 9.358], [0.009, 4.292, 10.999], [3.088, 4.292, 11.0], [4.63, 8.853, 11.058], [1.552, 8.853, 11.058], [0.009, 1.756, 11.108], [3.088, 1.756, 11.108], [4.63, 6.382, 11.233], [1.55, 6.382, 11.233], [0.011, 7.586, 11.71], [3.09, 7.586, 11.709], [4.627, 2.973, 11.74], [1.549, 2.973, 11.74], [0.011, 0.046, 12.349], [3.09, 0.046, 12.349], [4.628, 4.668, 12.358], [1.549, 4.668, 12.358], [4.627, 1.386, 13.136], [1.548, 1.386, 13.136], [3.09, 5.99, 13.196], [0.012, 5.99, 13.197], [3.089, 3.45, 13.323], [0.011, 3.45, 13.324], [4.63, 8.072, 13.377], [1.551, 8.072, 13.377], [0.011, 0.173, 14.118], [3.09, 0.173, 14.117], [4.63, 4.781, 14.13], [1.552, 4.781, 14.13], [1.552, 6.476, 14.647], [4.631, 6.476, 14.647], [3.09, 1.871, 14.625], [0.012, 1.871, 14.625], [1.552, 3.204, 15.42], [4.63, 3.204, 15.42], [3.091, 7.825, 15.425], [0.013, 7.825, 15.426], [1.552, 0.677, 15.594], [4.632, 0.677, 15.594], [3.092, 5.28, 15.623], [0.014, 5.28, 15.624], [1.553, 6.623, 16.404], [4.632, 6.623, 16.404], [3.092, 2.017, 16.392], [0.014, 2.018, 16.393], [1.553, 8.326, 16.886], [4.634, 8.326, 16.886], [3.094, 3.7, 16.916], [0.015, 3.701, 16.918], [1.554, 5.042, 17.713], [4.634, 5.042, 17.713], [3.094, 0.44, 17.678], [0.015, 0.44, 17.682], [1.556, 2.518, 17.898], [4.634, 2.518, 17.898], [3.095, 7.127, 17.854], [0.016, 7.126, 17.858], [1.555, 8.479, 18.643], [4.636, 8.479, 18.643], [3.096, 3.838, 18.685], [0.017, 3.842, 18.688]]}, "structure_relaxed_in_r2scan": {"lattice_angstrom": [[6.157, 0.0, 0.0], [0.0, 9.236, 0.0], [-3.065, -0.332, 34.399]], "species": ["B", "B", "B", "B", "Ni", "Ni", "Ni", "Ni", "Ni", "Ni", "Ni", "Ni", "B", "B", "B", "B", "B", "B", "B", "B", "Ni", "Ni", "Ni", "Ni", "Ni", "Ni", "Ni", "Ni", "Si", "Si", "Si", "Si", "Si", "Si", "C", "C", "C", "C", "C", "C", "Si", "Si", "Si", "Si", "Si", "Si", "C", "C", "C", "C", "C", "C", "Si", "Si", "Si", "Si", "Si", "Si", "C", "C", "C", "C", "C", "C", "Si", "Si", "Si", "Si", "Si", "Si", "C", "C", "C", "C", "C", "C", "Si", "Si", "Si", "Si", "Si", "Si", "C", "C", "C", "C", "C", "C", "Si", "Si", "Si", "Si", "Si", "Si", "C", "C", "C", "C", "C", "C", "Si", "Si", "Si", "Si", "Si", "Si", "C", "C", "C", "C", "C", "C", "Si", "Si", "Si", "Si", "Si", "Si", "C", "C", "C", "C", "C", "C", "Si", "Si", "Si", "Si", "Si", "Si", "C", "C", "C", "C", "C", "C", "Si", "Si", "Si", "Si", "Si", "Si", "Ni", "Ni", "Ni", "Ni", "Ni", "Ni", "Ni", "Ni", "B", "B", "B", "B", "B", "B", "B", "B", "Ni", "Ni", "Ni", "Ni", "Ni", "Ni", "Ni", "Ni", "B", "B", "B", "B", "B", "B", "B", "B", "Ni", "Ni", "Ni", "Ni", "Ni", "Ni", "Ni", "Ni", "B", "B", "B", "B", "B", "B", "B", "B", "Ni", "Ni", "Ni", "Ni", "Ni", "Ni", "Ni", "Ni", "B", "B", "B", "B"], "cartesian_positions_angstrom": [[-0.001, 5.839, -15.227], [4.615, 1.227, -15.231], [1.539, 1.227, -15.231], [3.077, 5.84, -15.21], [4.62, 7.168, -14.501], [1.534, 7.168, -14.501], [-0.001, 2.593, -14.394], [3.077, 2.59, -14.395], [-0.002, 0.025, -14.311], [3.077, 0.017, -14.295], [4.616, 4.618, -14.228], [1.539, 4.618, -14.228], [-0.001, 5.95, -13.464], [4.617, 1.332, -13.477], [1.537, 1.332, -13.477], [3.077, 5.972, -13.435], [-0.002, 7.66, -12.837], [3.077, 7.676, -12.836], [4.612, 3.023, -12.78], [1.542, 3.023, -12.78], [4.639, 8.825, -12.353], [1.514, 8.825, -12.352], [4.642, 6.372, -12.172], [-0.001, 4.294, -12.194], [1.512, 6.372, -12.172], [3.077, 4.305, -12.191], [6.156, 1.738, -12.076], [3.078, 1.725, -12.074], [4.629, 4.568, -10.426], [1.527, 4.569, -10.426], [4.625, 1.529, -10.357], [1.531, 1.529, -10.357], [4.262, 7.741, -10.268], [1.895, 7.741, -10.268], [4.614, 3.078, -9.266], [4.624, 6.122, -9.302], [1.533, 6.122, -9.302], [1.542, 3.078, -9.266], [4.621, 0.03, -9.219], [1.535, 0.03, -9.219], [6.157, 6.152, -8.212], [-0.0, 3.082, -8.175], [3.078, 3.082, -8.173], [3.079, 6.127, -8.192], [6.157, -0.001, -8.164], [3.078, 0.027, -8.138], [-0.0, 4.624, -7.091], [-0.0, 7.684, -7.096], [3.078, 7.683, -7.098], [-0.0, 1.544, -7.076], [3.078, 4.614, -7.077], [3.078, 1.557, -7.059], [4.621, 4.62, -5.994], [4.619, 7.688, -6.0], [1.538, 7.688, -6.0], [1.536, 4.62, -5.994], [1.535, 1.546, -5.985], [4.621, 1.546, -5.985], [1.537, 3.083, -4.896], [1.539, 6.157, -4.9], [1.539, -0.003, -4.904], [4.62, 3.083, -4.896], [4.618, 6.157, -4.9], [4.618, -0.003, -4.904], [3.079, 0.0, -3.81], [3.079, 3.079, -3.81], [3.079, 6.157, -3.81], [6.157, 0.0, -3.81], [6.157, 3.079, -3.81], [6.157, 6.157, -3.81], [3.079, 1.539, -2.721], [3.079, 4.618, -2.721], [3.079, 7.696, -2.721], [6.157, 1.539, -2.721], [6.157, 4.618, -2.721], [6.157, 7.696, -2.721], [4.618, 7.696, -1.633], [4.618, 1.539, -1.633], [4.618, 4.618, -1.633], [1.539, 7.696, -1.633], [1.539, 1.539, -1.633], [1.539, 4.618, -1.633], [4.618, 0.0, -0.544], [4.618, 3.079, -0.544], [4.618, 6.157, -0.544], [1.539, 0.0, -0.544], [1.539, 3.079, -0.544], [1.539, 6.157, -0.544], [0.0, 6.157, 0.544], [0.0, 0.0, 0.544], [0.0, 3.079, 0.544], [3.079, 6.157, 0.544], [3.079, 0.0, 0.544], [3.079, 3.079, 0.544], [0.0, 7.696, 1.633], [0.0, 1.539, 1.633], [0.0, 4.618, 1.633], [3.079, 7.696, 1.633], [3.079, 1.539, 1.633], [3.079, 4.618, 1.633], [1.539, 4.618, 2.721], [1.539, 7.696, 2.721], [1.539, 1.539, 2.721], [4.618, 4.618, 2.721], [4.618, 7.696, 2.721], [4.618, 1.539, 2.721], [1.539, 6.157, 3.81], [1.539, 0.0, 3.81], [1.539, 3.079, 3.81], [4.618, 6.157, 3.81], [4.618, 0.0, 3.81], [4.618, 3.079, 3.81], [3.079, 3.086, 4.891], [3.079, 6.171, 4.908], [3.079, -0.014, 4.903], [6.157, 3.086, 4.891], [6.157, 6.171, 4.907], [6.157, -0.014, 4.903], [6.158, 1.533, 5.96], [3.079, 1.533, 5.961], [6.158, 4.632, 5.979], [3.079, 4.632, 5.98], [6.157, 7.697, 6.039], [3.079, 7.697, 6.039], [4.619, 1.549, 7.031], [1.54, 1.549, 7.032], [4.619, 4.628, 7.064], [1.54, 4.629, 7.063], [1.539, 7.692, 7.154], [4.619, 7.692, 7.154], [1.542, 3.078, 8.092], [4.62, 3.077, 8.092], [1.54, 0.038, 8.196], [4.618, 0.039, 8.196], [1.54, 6.135, 8.236], [4.618, 6.135, 8.236], [3.081, 3.018, 9.17], [6.16, 3.017, 9.171], [6.158, 0.39, 9.262], [3.079, 0.39, 9.262], [6.158, 5.877, 9.365], [3.08, 5.876, 9.364], [0.008, 4.301, 11.012], [3.086, 4.3, 11.011], [4.628, 8.859, 11.009], [1.553, 8.859, 11.009], [0.008, 1.758, 11.114], [3.087, 1.758, 11.114], [4.628, 6.366, 11.237], [1.553, 6.366, 11.237], [0.012, 7.582, 11.722], [3.09, 7.583, 11.729], [4.626, 2.991, 11.723], [1.547, 2.991, 11.723], [0.011, 0.056, 12.341], [3.09, 0.058, 12.343], [4.626, 4.656, 12.377], [1.55, 4.656, 12.377], [4.628, 1.393, 13.144], [1.548, 1.393, 13.144], [3.091, 5.996, 13.214], [0.012, 5.997, 13.213], [3.088, 3.432, 13.332], [0.01, 3.432, 13.332], [4.63, 8.053, 13.32], [1.551, 8.053, 13.32], [0.011, 0.176, 14.1], [3.09, 0.176, 14.101], [4.63, 4.789, 14.135], [1.55, 4.789, 14.135], [1.55, 6.47, 14.645], [4.631, 6.47, 14.645], [3.09, 1.851, 14.64], [0.012, 1.852, 14.639], [1.55, 3.202, 15.413], [4.63, 3.202, 15.413], [3.091, 7.823, 15.4], [0.012, 7.822, 15.399], [1.55, 0.65, 15.594], [4.632, 0.65, 15.594], [3.091, 5.266, 15.636], [0.012, 5.265, 15.638], [1.55, 6.617, 16.395], [4.632, 6.617, 16.395], [3.091, 2.006, 16.39], [0.012, 2.006, 16.392], [1.551, 8.303, 16.89], [4.631, 8.303, 16.89], [3.091, 3.681, 16.915], [0.013, 3.68, 16.918], [1.551, 5.033, 17.712], [4.631, 5.033, 17.712], [3.091, 0.417, 17.663], [0.013, 0.416, 17.667], [1.553, 2.474, 17.897], [4.63, 2.474, 17.897], [3.091, 7.104, 17.855], [0.013, 7.108, 17.865], [1.553, 8.45, 18.646], [4.63, 8.45, 18.646], [3.091, 3.824, 18.665], [0.013, 3.827, 18.668]]}}], "notes_on_the_results": {"notes": ["the search could add or remove atoms at the chemical potentials given, as if from a reservoir, and the interface energy includes what that gained; had the two crystals been their only source, with pure elements left over, the same cells would give 1.69 J/m², or less if those elements reacted in turn"]}, "run_times": ["structure search with the learned potential PET-MAD, 4 runs (152 to 290 atoms): 646 to 1,879 s each on 16 vCPUs (AMD EPYC, Intel Xeon).", "r²SCAN relaxation in our DFT code (202 atoms): 142 s on 16 vCPUs (AMD EPYC).", "r²SCAN single point in our DFT code (202 atoms): 887 s on 16 vCPUs (AMD EPYC)."]}